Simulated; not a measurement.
{"formula": "TaRh3", "space_group": "Pm-3m", "property": "relaxed structure and ground state", "method": {"name": "BLYP", "program": "dft", "in_general": "The crystal is relaxed with density functional theory in a plane-wave PAW code, using BLYP, a GGA functional, with spin. DFT starts from a learned potential's guess (PET-MAD or PET-OMat) where that lies near the starting structure, and from the starting structure too where the guess goes far. A few collinear magnetic orders are tried wherever a moment survives, and the relaxation keeps the starting symmetry unless such an order lowers it. All this is at 0 K, for perfectly ordered crystals, without zero-point energy, spin–orbit coupling, a Hubbard U or long-range dispersion forces."}, "values": {"volume_Å3_per_atom": 15.41, "density_g_per_cm3": 13.19, "formation_energy_eV_per_atom": -0.593, "band_gap_eV": 0.0, "magnetic_order": "none"}, "structure": {"cell": {"a": 3.95}, "sites": [["Ta", "1a", 0, 0, 0], ["Rh", "3c", 0, 0.5, 0.5]], "relaxed_in": "BLYP", "starting_structure": "a measured one from the Crystallography Open Database", "before_relaxation": {"space_group": "Pm-3m", "cell": {"a": 3.86}, "sites": [["Ta", "1a", 0, 0, 0], ["Rh", "3c", 0, 0.5, 0.5]]}}, "measured": ["Measured at an unlisted temperature: a = 3.860 Å (Transactions of the American Institute of Mining, Metallurgical and Petroleum Engineers 215, 976, 1959; COD 1537859). The relaxed volume is 7.2% larger."], "notes_on_the_results": {"notes": ["Relaxed TaRh₃: space group Pm-3m, 4 atoms in the primitive cell, 15.41 Å³ per atom, 13.19 g/cm³", "Neighbours: Ta has 12 Rh at 2.79 Å [cuboctahedron]. Rh has 4 Ta at 2.79 Å and 8 Rh at 2.79 Å [cuboctahedron]. The shortest Ta–Ta distance is 3.95 Å.", "Formation energy: −0.593 eV per atom, from bcc Ta (space group Im-3m) and fcc Rh (space group Fm-3m).", "Magnetism: no moments. No lower state came from starting with parallel spins.", "Band gap (BLYP): none, so it is a metal. The density of states at the Fermi level, averaged over about 0.1 eV, is 0.58 per eV per atom."]}, "run_times": {"this_calculation": ["BLYP single point, 4 runs (4 atoms): from 3 s (500 k-points, light settings) to 5 s (500 k-points, spin-polarised, light settings) on 4 vCPUs, summing to 16 s.", "BLYP relaxation, 2 runs (4 atoms): 6 s (686 k-points, 5 steps) and 14 s (3,456 k-points, 4 steps) on 4 vCPUs (Intel Xeon).", "BLYP single point with band energies (4 atoms, 686 k-points, bands at 140 k-points): 7 s on 4 vCPUs (AMD EPYC).", "Together these used 2.9 vCPU-minutes."]}}